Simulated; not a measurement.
{"film": "amorphous In–Ga–Zn oxide (In:Ga:Zn = 4:1:1)", "defect": "one H in an oxygen vacancy", "method": "Plane-wave PAW DFT in VASP 6.6.1, with the potentials In_d, Ga_d_GW, Zn, O and H, at 450 eV, in a periodic amorphous cell of about 72 metal atoms, made self-consistent at the one k-point (¼, ¼, ¼). Each run begins with a rough one in PBEsol, which in a charged cell gives a BRMIX warning, as it starts from neutral atoms. Every run is a single point at a structure that r²SCAN relaxed in our DFT code, in a cell that a learned potential had quenched. A defect's structure is a minimum from a search about one site. It needn't be the lowest there, nor its charge the stable one. The cell has one defect for about 100 O, and a uniform background cancels any charge. Its O are matched to the perfect film's by the least movement, which also names any vacant site, and a distance from the defect is from the nearest of that site and its H. r²SCAN and LAK are meta-GGAs, and HSE06 is a screened hybrid. A quadrupole coupling, as NMR sees it, is C_Q = eQV_zz/h, where V_zz is the largest principal value in size of the electric field gradient at the nucleus, with the atoms at rest and no spin. η is that tensor's asymmetry, from 0 to 1, and near 1 the sign of C_Q means little. Q is 2.85783 for ²H, −25.58 for ¹⁷O, 772 for ¹¹⁵In, 107 for ⁷¹Ga and 122 for ⁶⁷Zn, in mb (Pyykkö, Mol. Phys. 116, 1328, 2018), the last good to 8%. The cores are frozen, so their polarisation is left out. The atoms described are any H, any hydroxyl's O, the nearest metal to any H on metal and, where electrons are trapped, the nearby metal or pair of metals whose spheres gain most s electrons in r²SCAN. Beside an H, those must also match the metals that hold the electrons in our DFT code. If that leaves no O or no metal, the most changed one is added, which is that within 4 Å whose 1s level the defect moves most, up or down. In, Ga and Zn count as bonded to O within 2.65, 2.35 and 2.5 Å, and to H within 2.45, 2.2 and 2.25, and H to O within 1.3.", "film's_making": "The film is modelled by 7 cubic, periodic and stoichiometric cells of 174 atoms, with no surface and no hydrogen of their own. A learned potential cooled each from a melt, at 10 K/ps from 1,900 to 700 K, at no pressure. 1 more of this film's cells was dropped for beginning to crystallise. r²SCAN relaxed the cells to zero pressure, though a cube keeps a shear stress of about 1 GPa, and aged them: it put a vacancy (neutral, and +2) or a proton at each O, or a hydride beside each metal atom, relaxed, undid that and relaxed again, and kept any form that was over 0.04 eV lower with no O–O or metal–metal bond. A wider search can still find lower ones. A sputtered or ALD film isn't made so, and its structure may differ.", "known_errors": "Against PySCF's r²SCAN with all electrons in 11 small molecules, the gradients at In, Ga and Zn were on average 10 to 12% too small with the usual potentials, and 2 to 4% with semicore ones, which free the next s and p shells. With either they were about 4% too small at O, and 3% too large at H. In four cells of amorphous InGaZnO₄, semicore potentials raised In's by 10%, Ga's by 9% and Zn's by 4%. No value here is corrected for that. In five defects' cells with the usual potentials, a cutoff of 600 eV or four k-points moved an element's in r²SCAN by under 1% on average. No larger cell was tried, and no second code has repeated a film.", "lab_check": "Against seven measured couplings of Zn, Ga and O in crystalline oxides and hydroxides, r²SCAN's median miss was 20%, which misses our bar of 15%, LAK's 20% and HSE06's 18%. r²SCAN's were 20 to 26% too small at three Ga, 43% at the one Zn, and up to 17% too large at three O. With semicore potentials, which we tried afterwards, its median miss was 18%. We found none at In or H, or in a film.", "series": "Quadrupole couplings: single H atoms in oxygen vacancies in amorphous In–Ga–Zn oxide (In:Ga:Zn = 4:1:1)", "cell": {"name": "cell 2, site 136", "atoms_with_no_defect": "In48 Ga12 Zn12 O102", "side_Å": 13.23, "film's_density_g/cm³": 6.37}, "charge": "+1", "hydrogen_is": "H on metal", "metals_about_the_vacant_site_in_the_perfect_film": "In4", "atoms_within_4_Å_of_the_defect_or_described_below,_by_their_numbers_in_this_cell,_xyz_in_Å": "the vacant site: 0.25 0.03 0.14; H 173: 0.00 0.00 0.00; In 31: -0.91 -1.13 -1.04; In 35: 0.84 2.24 -0.10; O 126: 1.89 1.12 1.47; O 114: 1.52 -1.59 1.42; In 27: 2.83 -0.27 0.07; In 8: 0.64 -0.09 2.72; O 135: -0.97 2.28 0.89; O 162: 2.25 1.19 -1.43; O 131: -2.34 0.40 -1.52; O 138: 0.32 -0.62 -2.87; O 156: 0.18 -2.98 -1.09; In 30: -2.70 1.91 -0.22; O 140: -2.46 -1.97 1.07; In 41: 0.66 1.37 -3.13; O 98: 0.07 2.96 -1.94; O 99: 3.03 -1.78 -1.46; In 44: 0.99 -3.57 0.75; Zn 68: 1.42 -2.43 -2.61; O 167: -2.50 -2.14 -2.01; O 113: -0.42 1.33 3.84", "nuclei": [{"nucleus": "²H of atom 173", "is": "an H on metal", "neighbours_(and_how_many_O_each_metal_has)": "In at 1.79 Å (4 O), In at 2.39 Å (5 O); nearest O at 2.62 and 2.63 Å", "C_Q_MHz": {"r²SCAN": 0.054, "LAK": 0.056, "HSE06": 0.055}, "η": {"r²SCAN": 0.09, "LAK": 0.1, "HSE06": 0.1}}, {"nucleus": "¹⁷O of atom 126", "is": "the most changed O within 4 Å", "neighbours_(and_how_many_O_each_metal_has)": "In at 2.13 Å (5 O), In at 2.17 Å (6 O), In at 2.19 Å (5 O), In at 2.19 Å (6 O)", "from_the_defect_Å": 2.37, "in_the_perfect_film": "In at 2.10 Å (6 O), In at 2.13 Å (6 O), In at 2.23 Å (6 O), In at 2.27 Å (6 O)", "moved_from_there_Å": 0.21, "in_the_perfect_film_in_r²SCAN": {"C_Q_MHz": 2.48, "η": 0.59}, "C_Q_MHz": {"r²SCAN": 1.74, "LAK": 1.64, "HSE06": 1.83}, "η": {"r²SCAN": 0.49, "LAK": 0.51, "HSE06": 0.47}}, {"nucleus": "¹¹⁵In of atom 31", "is": "the nearest metal to an H on metal", "neighbours": "O at 2.12, 2.15, 2.15 and 2.26 Å; H at 1.79 Å; nearest metal Ga at 3.08 Å", "from_the_defect_Å": 1.79, "in_the_perfect_film": "O at 2.05, 2.13, 2.14, 2.14, 2.29 and 2.63 Å; nearest metal Ga at 3.08 Å", "moved_from_there_Å": 0.07, "in_the_perfect_film_in_r²SCAN": {"C_Q_MHz": 367, "η": 0.48}, "C_Q_MHz": {"r²SCAN": 388, "LAK": 385, "HSE06": 404}, "η": {"r²SCAN": 0.67, "LAK": 0.68, "HSE06": 0.67}}], "other_atoms_within_4_Å": {"columns": "the atom (and its neighbours), its distance from the defect in Å, C_Q in MHz in the perfect film in r²SCAN, the same here in r²SCAN, LAK and HSE06, and η here in r²SCAN", "rows": ["In 35 (5 O and 1 H, was 6 O) 2.30 -133 122 121 126 0.42", "O 114 (In4) 2.42 -1.96 -1.53 -1.35 -1.61 0.56", "In 27 (6 O) 2.60 199 281 279 294 0.43", "In 8 (5 O, was 6 O) 2.60 281 289 286 306 0.48", "O 135 (In2Ga) 2.63 3.84 3.81 3.51 4.02 0.08", "O 162 (In3Ga) 2.79 3.45 4.02 3.75 4.24 0.56", "O 131 (In2Ga) 2.82 4.85 4.64 4.24 4.91 0.70", "O 138 (In2Zn2) 2.95 -3.19 -3.31 -3.07 -3.53 0.90", "O 156 (In3Zn) 3.18 1.79 1.70 1.52 1.86 0.45", "In 30 (4 O) 3.31 -129 -155 -153 -162 0.37", "O 140 (In3, was In4) 3.33 -1.57 -1.66 -1.48 -1.79 0.60", "In 41 (5 O) 3.48 339 333 328 351 0.40", "O 98 (In3) 3.54 3.33 3.27 3.03 3.44 0.55", "O 99 (In2GaZn) 3.68 -1.91 -1.63 -1.51 -1.72 0.20", "In 44 (5 O) 3.72 -140 -86 -85 -91 0.59", "Zn 68 (5 O, was 6 O) 3.84 13.9 15.2 15.7 15.5 0.61", "O 167 (In3Ga) 3.86 -1.98 -1.92 -1.85 -2.00 0.78", "O 113 (In2Zn) 3.98 5.90 5.76 5.38 5.96 0.34"]}, "run_times": ["r²SCAN ground state, with core levels and field gradients, in VASP, 2 runs (174 atoms): 733 to 924 s each on 16 vCPUs (AMD EPYC, Intel Xeon).", "LAK ground state, with core levels and field gradients, in VASP (174 atoms): 715 s on 16 vCPUs (Intel Xeon).", "HSE06 ground state, with core levels and field gradients, in VASP (174 atoms): 3,928 s on 16 vCPUs (Intel Xeon)."]}